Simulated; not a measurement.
{"formula": "La6In5Sn", "space_group": "Immm", "property": "Mössbauer parameters", "of": {"nucleus": "119Sn"}, "method": {"name": "r²SCAN", "program": "dft", "known_error": "In our tests its isomer shifts missed 27 measured ones by 0.12 mm/s on average, and its splittings were typically a quarter off, and too large for tin(II)."}, "notes": ["The parameters are for atoms at rest. Velocities are for the γ ray of 23.87 keV. The splitting has the sign of eQVzz, for the excited level's tabulated quadrupole moment Q of −132 mb (Stone, IAEA, INDC(NDS)-0833, 2021).", "The isomer shift is against CaSnO₃ or SnO₂, from the density at the nucleus by a straight line that is fitted to the measured shifts of 27 sites. How well it ranks similar crystals hasn't been tested.", "Spin–orbit coupling is left out, which can move the gradients at and beside In and Sn. In our tests it moved some heavy elements' by next to nothing, and Bi's in Bi₂Se₃ by over half."], "structure": {"cell": {"a": 5.6, "b": 7.869, "c": 16.846}, "sites": [["La", "4g", 0, 0.2543, 0], ["La", "8l", 0, 0.2474, 0.3356], ["In", "2b", 0, 0.5, 0.5], ["In", "4i", 0, 0, 0.1661], ["In", "4j", 0.5, 0, 0.3266], ["Sn", "2c", 0.5, 0.5, 0]], "relaxed_in": "r²SCAN", "starting_structure": "a calculated one from the Alexandria database"}, "values": {"sites": {"Sn": {"isomer_shift_mm_per_s": 2.05, "quadrupole_splitting_mm_per_s": -0.27, "Vzz_1e21_V_per_m2": 3.09, "asymmetry": 0.54, "Vzz_axis": "along b"}}}, "ground_state": {"method": "r²SCAN", "program": "dft", "energy_above_hull_meV_per_atom": 50, "magnetic_order": "none"}, "notes_on_the_results": {"notes": ["At Sn, a coarser mesh of k-points changes the quadrupole splitting by 0.02 mm/s.", "By Löwdin's projections, Sn's valence shell holds 1.40 s and 2.85 p electrons, of which the p orbital along the axis of Vzz holds 0.93 electrons, and the two across it 0.96 each on average. These counts move charge from anions to cations, so they compare only between sites with like neighbours, and to about 0.03 electron. In our tests an imbalance of under 0.2 electron followed the gradient poorly. In a few test crystals an s electron was worth about +3.6 mm/s of shift, and a p electron −0.4."]}, "run_times": {"this_property": ["r²SCAN single point with electric field gradients, 2 runs (12 atoms): 10 s (243 k-points) and 27 s (540 k-points) on 16 vCPUs.", "r²SCAN single point (12 atoms, 243 k-points): 28 s on 16 vCPUs (AMD EPYC).", "Together these used 17 vCPU-minutes."]}}